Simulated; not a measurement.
{"formula": "LaRhGe3", "space_group": "I4mm", "property": "optical response and colour of a metal", "method": {"name": "r²SCAN", "program": "dft", "known_error": "In our tests on 21 metals, its reflectance near 633 nm missed the measured one by 4 percentage points in the median, but by 19 to 28 in copper, TiN and AuAl₂, and in an earlier test by 38 in VN."}, "notes": ["The spectrum is that of independent particles, without local fields or spin–orbit coupling. The free electrons' damping isn't calculated, but taken as 0.1 eV. The transitions between bands are smeared by 0.1 eV, and their lifetimes, which would smooth peaks and dips, are left out.", "A reflectance is a flat surface's at normal incidence, and the colour is that of its mirror reflection in daylight. They and ε are means over polarisations. The film is free-standing and has that mean ε, and the sunlight is AM1.5G. The sphere is far smaller than the wavelength, and a value for a range is a mean over photon energy.", "r²SCAN misplaces the f levels of La, so the transitions from or to them are unreliable.", "The lowest plasmon is taken as the first energy at which ε₁ rises through zero with an ε₂ under 2, or under 5 if that zero is sharp. The strongest peak of energy loss can lie far higher. Over 8 eV ε₁ often grazes zero, so the plasmon can be many eV wide, and another zero could have counted. Its energy hasn't been tested against measurement."], "values": {"unscreened_plasma_energy_of_free_electrons_eV": 4.05, "least_unscreened_plasma_energy_over_polarisations_eV": 3.99, "polarisation_of_plasmon_and_onset": "none, as they are those of the mean ε", "lowest_plasmon_eV": 15.64, "interband_onset_eV": null, "reflectance_percent": {"450 nm": 52, "550 nm": 53, "633 nm": 55, "650 nm": 55}, "permittivity_at_633_nm": {"ε1": 2.2, "ε2": 23}, "interband_ε2": {"0.5 eV": 33, "0.75 eV": 32, "1 eV": 28, "1.25 eV": 26, "1.5 eV": 36, "2 eV": 22, "3 eV": 17, "5 eV": 9.8}, "colour_CIELAB": {"L*": 78, "a*": 1, "b*": 2, "C*": 2}, "sunlight_absorbed_by_an_opaque_piece_percent": 44, "daylight_through_a_10_nm_film_percent": 21, "width_of_hyperbolic_range_eV": 0.0, "absorption_of_a_small_sphere_in_water_um2_per_um3": {"400 to 700 nm": 13, "700 to 1350 nm": 4.4}, "mean_interband_ε2_from_800_to_2500_nm": 30}, "structure": {"cell": {"a": 4.44, "c": 10.072}, "sites": [["La", "2a", 0, 0, 0], ["Rh", "2a", 0, 0, 0.3404], ["Ge", "2a", 0, 0, 0.5799], ["Ge", "4b", 0, 0.5, 0.238]], "relaxed_in": "r²SCAN", "starting_structure": "a calculated one from the Materials Project"}, "ground_state": {"method": "r²SCAN", "program": "dft", "energy_above_hull_meV_per_atom": 0, "magnetic_order": "none"}, "notes_on_the_results": {"notes": ["The free electrons' plasma energy is 4.05 eV (4.0 across c and 4.2 along c). The mean ε₁ first rises through zero at 0.79 eV, but with an ε₂ of 34 that is too damped to count as a plasmon. The lowest zero that is sharp, or has little loss, is the plasmon at 15.64 eV.", "Up to 8 eV, the mean ε₂ of the transitions between bands has a local peak of 36 at 1.5 eV. It is already over 1 at 0.3 eV, the lowest energy that is looked at, so no onset is given. A clear window, in which it stays under 1 just above the plasmon, is looked for only where the plasmon lies under 5 eV.", "At 633 nm, by axis, ε is −1.7 + 22i across c and 9.8 + 24i along c. Depending on the polarisation, it reflects 57% across c and 52% along c, a contrast of 5 points.", "The absorption of a small sphere of it in water has no strong, clear peak between 0.5 and 5 eV, but rises to 54 μm² per μm³ by 5 eV. The sphere's plasmon needs ε₁ near −3.5 and a small ε₂.", "From 1.53 eV to 2.29 eV, ε₁ is negative for one polarisation and positive for another, and that is the widest of several such stretches. But to count as hyperbolic it has to be larger in size than ε₂ in both, and no such range is 0.05 eV wide. Within that stretch it comes nearest at 1.68 eV, where ε is −7.0 + 30i across c and 11 + 20i along c."]}, "run_times": {"this_property": ["r²SCAN single point with independent-particle optics (5 atoms, 600 k-points, 47 empty bands): 6.0 min on 4 vCPUs (Intel Xeon)."]}}